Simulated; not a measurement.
{"formula": "Na2SiO2(OH)2·4H2O", "space_group": "P-1", "property": "point defect", "of": {"defect": "interstitial H"}, "method": {"name": "HSE06 supercell at one k-point, with the atoms held where r²SCAN+rVV10 left them after a search in PBEsol, and corrected for its size", "program": "VASP 6.6.1, with our DFT code for the band gap and the permittivities, and pydefect 0.10.1 for the correction", "known_error": "Hydrogen's levels were 0.09 eV from measured ones on average in eight semiconductors, though in wide gaps it came out deep where a shallow state is also seen."}, "notes": ["Charges from +1 to −1 were calculated, in a supercell of 126 atoms whose images lie 9.5 Å apart. There, at one mean-value k-point, away from Γ, VASP relaxed eleven defect structures with PBEsol, and then, with r²SCAN+rVV10, the best at each charge that the defect held. A relaxation stops, often at its first step in the second functional, once it is predicted to gain under 4 meV more in the first or 8 meV in the second, and that gain is counted. One that runs out of steps may have up to 50 meV left. The size correction (after Kumagai and Oba) uses a static permittivity of 4.3 to 5.3 by axis.", "Only its likeliest places were calculated, so a lower one may have been missed. Only the nearest neighbours are listed, so longer bonds may be left out.", "The remaining notes are on the crystal's structure and ground state.", "The gap in r²SCAN+rVV10 is typically 20 to 30% too narrow, by our tests."], "caution": "Some of these results are doubtful; see the notes after them.", "structure": {"cell": {"a": 6.593, "b": 7.843, "c": 8.425, "alpha": 108.71, "beta": 98.05, "gamma": 105.1}, "sites": [["Na", "2i", 0.129, 0.3133, 0.1612], ["Na", "2i", 0.3168, 0.5429, 0.6502], ["H", "2i", 0.0062, 0.8437, 0.2143], ["H", "2i", 0.0703, 0.7697, 0.5797], ["H", "2i", 0.1395, 0.1671, 0.4131], ["H", "2i", 0.1533, 0.469, 0.8915], ["H", "2i", 0.2488, 0.1908, 0.8454], ["H", "2i", 0.2821, 0.9181, 0.4399], ["H", "2i", 0.2912, 0.6869, 0.9879], ["H", "2i", 0.3846, 0.6795, 0.4051], ["H", "2i", 0.422, 0.139, 0.0422], ["H", "2i", 0.4586, 0.68, 0.2385], ["Si", "2i", 0.4699, 0.0359, 0.2667], ["O", "2i", 0.0868, 0.2745, 0.4215], ["O", "2i", 0.1286, 0.2398, 0.8729], ["O", "2i", 0.1722, 0.5959, 0.8868], ["O", "2i", 0.2598, 0.9761, 0.3511], ["O", "2i", 0.3254, 0.8167, 0.5766], ["O", "2i", 0.3847, 0.1541, 0.1551], ["O", "2i", 0.4198, 0.5964, 0.3032], ["O", "2i", 0.4876, 0.1483, 0.857]], "relaxed_in": "r²SCAN+rVV10", "starting_structure": "a calculated one from the Materials Project"}, "values": {"host_band_gap_eV": 6.41, "stable_charges": null, "transition_levels": [{"charges": "+1/-1", "above_valence_band_eV": null, "below_conduction_band_eV": null}]}, "ground_state": {"method": "r²SCAN+rVV10", "program": "our DFT code", "energy_above_hull_meV_per_atom": 3, "magnetic_order": "none"}, "notes_on_the_results": {"notes": ["VASP then ran HSE06 on three of the defect's structures and on the perfect cell, with the atoms held. Those are the states that were stable in r²SCAN or might become so, and the hybrid hasn't tested any other charge. The valence-band top is the perfect cell's highest level, moved by r²SCAN's step from its k-point to the true top, and the gap of 6.4 eV is HSE06's by our DFT code.", "As the Fermi level rises through the gap, the defect's charge seems to go from +1 to −1. (+1/−1) isn't settled: at a charge of 0, no state was found that holds its electron, but with a calculated band mass of 0.52 free-electron masses that would be bound too tightly for a hydrogen-like model. Whatever that state's energy, the charges +1 and −1 cross 4.32 eV above the valence-band top and 2.09 eV below the conduction-band bottom, so the donor level is at least that deep. The charge of −1 may not be stable at all, since the state at a charge of 0 may lie lower.", "Counting from the valence-band top, the study from r²SCAN+rVV10's energies, in the same gap, has (+1/−1) at 4.11 eV.", "At a charge of +1, it has 1 O at 0.99 Å, and one H atom has moved 0.8 Å off its site. At a charge of −1, it has 1 H at 0.76 Å, and one H atom has moved 1.6 Å towards it.", "These further numbers aren't settled. By HSE06's own states, at +1, 0 and −1, (+1/0) lies 0.27 eV inside the conduction band.", "HSE06 often makes so wide a gap too narrow, by a few tenths of an eV or, in the widest, by over 2 eV, so levels may lie further from one edge or both than is given, and one just inside the true gap may be missed."]}, "run_times": {"this_property": ["Our DFT code, r²SCAN single point, 2 runs (42 atoms): 7 s (36 k-points) and 17 s (120 k-points) on 16 vCPUs (AMD EPYC).", "Our DFT code, r²SCAN single point with band energies, 2 runs (42 atoms, 36 k-points): 11 s (bands at 30 k-points) and 21 s (bands at 145 k-points) on 16 vCPUs (AMD EPYC).", "Our DFT code, HSE06 single point with band energies (42 atoms, 18 k-points, bands at 1 k-point): 1.7 min on 16 vCPUs (AMD EPYC).", "Our DFT code, r²SCAN single point with band energies (42 atoms, 60 k-points, bands at 4 k-points): 26 s on 16 vCPUs (AMD EPYC).", "Our DFT code, r²SCAN DFPT Γ-point phonons, permittivity and Born charges with their ground state (42 atoms, 36 k-points, further k-points of its own for the field's response): 87 s on 16 vCPUs (AMD EPYC).", "pydefect, finite-size charge corrections, 19 runs: 2 to 4 s each on 4 vCPUs, summing to 52 s.", "Its runs, timed or not, include those on the perfect crystal, and the semilocal search for the defect's structures."]}}